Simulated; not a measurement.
{"formula": "Sr3Zn2In9", "space_group": "Immm", "property": "electric field gradients and quadrupole couplings", "method": {"name": "r²SCAN", "program": "dft", "known_error": "In our tests on 74 crystals, 83 quadrupole couplings of various elements lay typically 10% from the measured ones, and within 25% four times in five, though small ones can be far off."}, "notes": ["The gradients are for atoms at rest. Vzz is the tensor's principal value of largest size. A coupling is the size of eQVzz/h, for the isotope's tabulated quadrupole moment Q (Stone, IAEA, INDC(NDS)-0833, 2021). A site's number counts its element's sites in the structure's order.", "Spin–orbit coupling is left out, which can move the gradients at and beside In. In our tests it moved some heavy elements' by next to nothing, and Bi's in Bi₂Se₃ by over half."], "caution": "Some of these results are doubtful; see the notes after them.", "values": {"sites": {"Sr1": {"Vzz_1e21_V_per_m2": 1.6, "asymmetry": 0.22, "isotope": "87Sr", "quadrupole_coupling_size_MHz": 11.8, "highest_NQR_line_MHz": 1.96}, "Sr2": {"Vzz_1e21_V_per_m2": 1.11, "asymmetry": 0.45, "isotope": "87Sr", "quadrupole_coupling_size_MHz": 8.17, "highest_NQR_line_MHz": 1.34}, "Zn": {"Vzz_1e21_V_per_m2": 1.77, "asymmetry": 0.03, "isotope": "67Zn", "quadrupole_coupling_size_MHz": 5.22, "highest_NQR_line_MHz": 1.57}, "In1": {"Vzz_1e21_V_per_m2": -5.4, "asymmetry": 0.17, "Vzz_axis": "along c", "isotope": "115In", "quadrupole_coupling_size_MHz": 101, "highest_NQR_line_MHz": 16.8}, "In2": {"Vzz_1e21_V_per_m2": -8.34, "asymmetry": 0.9, "Vzz_axis": "at 58° to its shortest bond (to In)", "isotope": "115In", "quadrupole_coupling_size_MHz": 156, "highest_NQR_line_MHz": 24.2}, "In3": {"Vzz_1e21_V_per_m2": -2.71, "asymmetry": 0.13, "Vzz_axis": "along a", "isotope": "115In", "quadrupole_coupling_size_MHz": 50.6, "highest_NQR_line_MHz": 8.43}}}, "structure": {"cell": {"a": 4.876, "b": 10.948, "c": 13.921}, "sites": [["Sr", "2a", 0, 0, 0], ["Sr", "4i", 0, 0, 0.3089], ["Zn", "4h", 0, 0.1908, 0.5], ["In", "2d", 0.5, 0, 0.5], ["In", "8l", 0, 0.2824, 0.1426], ["In", "8l", 0, 0.3664, 0.3502]], "relaxed_in": "r²SCAN", "starting_structure": "a calculated one from the Alexandria database"}, "ground_state": {"method": "r²SCAN", "program": "dft", "energy_above_hull_meV_per_atom": 53, "magnetic_order": "none"}, "notes_on_the_results": {"notes": ["At In3, a coarser mesh of k-points changes the gradient by 7%.", "By Löwdin's projections, In1's p orbital along the axis of Vzz holds 0.73 electrons, and the two across it 0.79 each on average; In2's p orbital along the axis of Vzz holds 0.77 electrons, and the two across it 0.68 each on average; In3's p orbital along the axis of Vzz holds 0.76 electrons, and the two across it 0.76 each on average. These counts move charge from anions to cations, so they compare only between sites with like neighbours, and to about 0.03 electron. In our tests an imbalance of under 0.2 electron followed the gradient poorly.", "At Sr1, Sr2 and Zn, a coarser mesh of k-points may change the gradient by up to a quarter, or by 0.04 × 10²¹ V/m² where it is small.", "Where the asymmetry is near 1, Vzz's sign and axis say little."]}, "run_times": {"this_property": ["r²SCAN single point with electric field gradients, 2 runs (14 atoms): 14 s (288 k-points) and 32 s (640 k-points) on 16 vCPUs (AMD EPYC).", "r²SCAN single point (14 atoms, 288 k-points): 17 s on 16 vCPUs (AMD EPYC).", "Together these used 17 vCPU-minutes."]}}